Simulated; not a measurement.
{"formula": "Cs4LiPu3O12", "space_group": "I4/m", "property": "magnetic ground state among collinear orders", "method": {"name": "r²SCAN+U (U = 1 eV on Pu)", "program": "dft", "known_error": "Our tests don't give its error for the magnetic order of a compound of Np or Pu, and it can choose the wrong order, or give one to a crystal that really has none."}, "notes": ["The moments are spins alone, and a site's is that within a sphere whose radius is about 0.4 of its atom's shortest bond.", "A label such as Pu2 counts that element's sites, in the structure's order.", "The values with spin–orbit coupling rest on a further run, with no atom moved and the spins started along c. All the others leave it out. A small change in an actinide's spin doesn't show that the coupling matters little.", "The moments on plutonium are the spins alone, without the orbital moment, which opposes the spin and is usually as large or larger. The real moments on plutonium, and their order, may be quite different, or they may vanish.", "With spin–orbit coupling a gap in r²SCAN+U is usually too narrow, so it needn't be nearer the real one than the gap without.", "With a U, an order of the f orbitals can distort a crystal far more than it really does."], "caution": "Some of these results are doubtful; see the notes after them.", "structure": {"cell": {"a": 8.834, "c": 8.754}, "sites": [["Cs", "8f", 0.25, 0.25, 0.25], ["Li", "2a", 0, 0, 0], ["Pu", "2b", 0, 0, 0.5], ["Pu", "4c", 0, 0.5, 0], ["O", "4d", 0, 0.5, 0.25], ["O", "4e", 0, 0, 0.2856], ["O", "8h", 0.0019, 0.292, 0], ["O", "8h", 0.261, 0.4996, 0]], "relaxed_in": "r²SCAN+U (U = 1 eV on Pu)", "starting_structure": "a calculated one from the Alexandria database"}, "values": {"magnetic_order": "ferromagnetic", "kind_of_order_is_decided_in_this_method": true, "net_moment_μB_per_formula_unit": 5.0, "magnetisation_T": 0.17, "site_moments_μB": {"Pu2": 1.81, "Pu1": 1.22, "O4": -0.1, "O1": -0.09, "O3": -0.12, "O2": -0.08}, "with_spin_orbit": {"sizes_of_spin_moments_μB": {"Pu": {"from": 1.14, "to": 1.63}}, "net_spin_moment_μB_per_formula_unit": 4.68}, "without_it_on_the_same_k_points": {"sizes_of_spin_moments_μB": {"Pu": {"from": 1.22, "to": 1.81}}, "net_spin_moment_μB_per_formula_unit": 5.0}, "list_of_orders": [{"order": "parallel spins", "energy_meV_per_magnetic_atom": 0}, {"order": "spins opposed in none of the Pu2–Pu2 pairs at 4.38 Å, half of the Pu1–Pu2 pairs at 4.42 Å and half of the Pu2–Pu2 pairs at 6.25 Å", "energy_meV_per_magnetic_atom": 0.7}, {"order": "spins opposed in none of the Pu2–Pu2 pairs at 4.38 Å, half of the Pu1–Pu2 pairs at 4.42 Å and all of the Pu2–Pu2 pairs at 6.25 Å", "energy_meV_per_magnetic_atom": 1.0}, {"order": "spins opposed in all of the Pu2–Pu2 pairs at 4.38 Å, all of the Pu1–Pu2 pairs at 4.42 Å and none of the Pu2–Pu2 pairs at 6.25 Å", "energy_meV_per_magnetic_atom": 8.0}]}, "ground_state": {"method": "r²SCAN+U", "program": "dft", "energy_above_hull_meV_per_atom": 53}, "notes_on_the_results": {"notes": ["By their coarse meshes of k-points, the list's energies can be several meV off.", "The crystal's structure is within 0.1 Å of space group I4/mmm.", "The crystal's relaxation began in space group Im-3m with 20 atoms in the primitive cell, and didn't keep that symmetry.", "The pairs that O bridges at over 140° are Pu–O–Pu at 4.38 Å (180°) and 4.42 Å (180°).", "This is the lowest state found from 11 collinear starts. The list's distances and energies, per Pu, are from rougher runs with fewer k-points, on the structure relaxed from parallel spins. With the two compared states relaxed and with the full k-points, the best other state lies 0.5 meV per Pu higher. The list leaves out further states, from +1.6 up.", "The electrons with a U may settle in several states, and this is the lowest that a search found in this cell. The orbitals with a U have less symmetry than the starting structure, and the atoms were free to follow. A run that starts from free atoms' orbitals, with high parallel spins, ends instead in a metal. That lies 11 meV per atom above the lowest state that a search of the orbitals finds, with both on a starting guess that a learned potential had relaxed and DFT hadn't."]}}